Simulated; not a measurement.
{"formula": "CoAsS", "space_group": "Pmn2_1", "property": "Seebeck coefficient against doping and temperature", "of": {"carriers": "holes"}, "method": {"name": "Boltzmann equation at a constant relaxation time, on HSE06's bands with spin–orbit coupling, as our own script fitted them to its levels and r²SCAN's", "program": "The DFT code and BoltzTraP2 26.3.1", "known_error": "In our tests on five undoped semimetals at 300 K, it had the wrong sign in two, and missed the measured coefficients by 8 to 79 μV/K, while it gave another, Fe₂VAl, a false gap of about 1 eV. In later tests with the DFT code on ScAs and WSi₂, whose bands overlap by over 1 eV, it had the right signs, and missed their small coefficients by up to 7 μV/K. In our tests on 16 doped crystals with gaps under 1 eV in r²SCAN, it missed 66 measured coefficients by 20 μV/K in the median, and nine in ten by under 70."}, "notes": ["BoltzTraP2 interpolated the bands from 453 k-points that symmetry leaves distinct, and misses further points near the edges by about 2 meV.", "Each mass is that of one parabolic band with as many holes and the same conductivity or Seebeck coefficient. Those are of the holes alone, and count the undoped crystal's own among them.", "The values without an axis are for grains of all orientations side by side.", "While one sign of carrier conducts, the coefficient depends on how the relaxation time changes with energy, and not on its length. The second set of values has scattering in proportion to the density of states, which in doped crystals missed measurements by more, nearly always falling short, and sometimes had the wrong sign.", "The highest power factor is sought among the dopings of 10¹⁷ to 10²¹ per cm³ that give the coefficient the carriers' own sign, and leave the Fermi level within 0.5 eV of the gap.", "Doping only moves the Fermi level in the static crystal's bands, which is crude at 10²¹ per cm³. Phonon drag and polarons are left out, and whether the crystal can be so doped or so heated isn't calculated."], "caution": "Some of these results are doubtful; see the notes after them.", "structure": {"cell": {"a": 3.467, "b": 4.585, "c": 5.546}, "sites": [["Co", "2a", 0, 0.2388, 0], ["As", "2a", 0, 0.4585, 0.3758], ["S", "2a", 0, 0.0512, 0.6258]], "relaxed_in": "r²SCAN", "starting_structure": "a measured one from the Crystallography Open Database"}, "values": {"net_doping_per_cm3": [1e+18, 1e+19, 1e+20, 1e+21], "seebeck_coefficient_microvolt_per_K": {"300 K": [429, 239, 90, 18], "600 K": [528, 332, 153, 37], "900 K": [392, 381, 197, 58]}, "seebeck_coefficient_with_scattering_by_density_of_states_microvolt_per_K": {"300 K": [352, 173, 55, 1], "600 K": [461, 268, 104, 4], "900 K": [440, 322, 142, 11]}, "seebeck_coefficient_by_axis_microvolt_per_K": {"a": {"300 K": [433, 243, 93, 19], "600 K": [534, 338, 159, 39], "900 K": [465, 390, 203, 60]}, "b": {"300 K": [423, 233, 83, 9], "600 K": [515, 320, 138, 19], "900 K": [326, 361, 176, 36]}, "c": {"300 K": [428, 238, 91, 22], "600 K": [530, 336, 158, 46], "900 K": [309, 387, 206, 69]}}, "conductivity_over_relaxation_time_1e18_per_ohm_m_s": {"300 K": [0.071, 0.71, 6.6, 43], "600 K": [0.067, 0.66, 6.3, 42], "900 K": [0.1, 0.62, 5.9, 41]}, "conductivity_over_relaxation_time_by_axis_1e18_per_ohm_m_s": {"a": {"300 K": [0.11, 1.1, 10, 76], "600 K": [0.1, 1.0, 10, 74], "900 K": [0.15, 0.99, 9.6, 72]}, "b": {"300 K": [0.067, 0.66, 5.8, 23], "600 K": [0.059, 0.58, 5.2, 23], "900 K": [0.085, 0.5, 4.6, 22]}, "c": {"300 K": [0.041, 0.4, 3.8, 30], "600 K": [0.038, 0.38, 3.7, 29], "900 K": [0.064, 0.37, 3.5, 28]}}, "undoped_seebeck_coefficient_microvolt_per_K": {"600 K": 266, "900 K": 186}, "undoped_seebeck_coefficient_with_scattering_by_density_of_states_microvolt_per_K": {"600 K": 488, "900 K": 392}, "undoped_seebeck_coefficient_by_axis_microvolt_per_K": {"a": {"600 K": 464, "900 K": 340}, "b": {"600 K": 156, "900 K": 78}, "c": {"600 K": 44, "900 K": 27}}, "undoped_conductivity_over_relaxation_time_1e18_per_ohm_m_s": {"600 K": 0.0027, "900 K": 0.07}, "undoped_conductivity_over_relaxation_time_by_axis_1e18_per_ohm_m_s": {"a": {"600 K": 0.0036, "900 K": 0.096}, "b": {"600 K": 0.0026, "900 K": 0.064}, "c": {"600 K": 0.0019, "900 K": 0.05}}, "undoped_carriers_of_each_sign_per_cm3": {"600 K": 2.7e+16, "900 K": 7.8e+17}, "fermi_level_below_the_valence_band_top_eV": {"300 K": [-0.06, 0.01, 0.12, 0.46], "600 K": [-0.18, -0.06, 0.1, 0.46], "900 K": [-0.3, -0.14, 0.06, 0.44]}, "conductivity_mass_in_electron_masses": {"300 K": [0.39, 0.4, 0.43, 0.65], "600 K": [0.42, 0.43, 0.45, 0.67], "900 K": [0.46, 0.46, 0.48, 0.69]}, "seebeck_mass_in_electron_masses": {"300 K": [0.6, 0.62, 0.68, 0.59], "600 K": [0.65, 0.66, 0.68, 0.62], "900 K": [0.67, 0.67, 0.67, 0.65]}, "highest_power_factor_over_relaxation_time_1e10_W_per_m_K2_s": {"300 K": 5.5, "600 K": 15, "900 K": 24}, "doping_at_that_power_factor_per_cm3": {"300 K": 6e+19, "600 K": 1e+20, "900 K": 2e+20}, "seebeck_coefficient_at_that_power_factor_microvolt_per_K": {"300 K": 120, "600 K": 142, "900 K": 154}, "gap_of_these_bands_eV": 0.78}, "ground_state": {"method": "r²SCAN", "program": "dft", "energy_above_hull_meV_per_atom": 0, "magnetic_order": "none"}, "notes_on_the_results": {"notes": ["The bands are r²SCAN's, corrected by a fit to HSE06's own levels at 82 k-points. Near the edges the fit misses a point that is left out of it by about 17 meV, on average.", "The bands have a gap of 0.78 eV, against a gap of 0.06 eV in r²SCAN with spin–orbit coupling. HSE06 was made self-consistent on a thin k-mesh, which can widen a narrow gap by about 0.05 eV.", "Within 0.3 eV of their top, the valence bands have maxima at a point near k = (0, 0.36, 0) (2 valleys, with one spin) and at a point near k = (0, 0.36, 0) (2 valleys, with one spin, 0.03 eV lower). Here k is in the reciprocal axes of the conventional cell. Valleys with a barrier of under 15 meV between them count as one. Where the coupling parts the spins, a valley that is named for a point may lie beside it.", "The undoped crystal's own electrons and holes change the coefficient by 10 μV/K or more up to 10¹⁸ per cm³ at 900 K, and the second set's often at heavier doping and lower temperature too. Those values hang on the gap, and on giving electrons and holes the same relaxation time.", "The undoped values hang on the gap, and the coefficient above all on the assumption that electrons and holes have the same relaxation time. At 600 K they hold only for a perfect crystal, since a real one's defects can outnumber so few carriers. At 300 K the gap is too wide for the sums to give them.", "The remaining notes are on the crystal's structure and ground state.", "The crystal's relaxation began in space group P2_1 with 6 atoms in the primitive cell, and ended within 0.03 Å of the higher symmetry of space group Pmn2_1.", "In r²SCAN, a gap as narrow as this crystal's is often half the real one, or less."]}, "run_times": {"this_property": ["r²SCAN+SOC single point with band energies, 6 runs (6 atoms, 200 k-points): from 12 s to 22 s (both of those: bands at 94 k-points) on 16 vCPUs (AMD EPYC), summing to 1.8 min.", "r²SCAN+SOC single point with band energies, 2 runs (6 atoms, 200 k-points): 24 s (bands at 6 k-points) and 26 s (bands at 16 k-points) on 4 vCPUs (AMD EPYC).", "Gaussian-process model of a hybrid's correction to the bands, 4 runs: 1 to 2 s each on 4 vCPUs, summing to 7 s.", "HSE06+SOC single point with band energies, 3 runs (6 atoms, 54 k-points, light settings): from 83 s to 93 s (both of those: bands at 20 k-points) on 16 vCPUs (AMD EPYC), summing to 4.4 min.", "BoltzTraP2, band interpolation and Boltzmann transport (6 atoms, 14 bands, 453 irreducible k-points): 36 s on 4 vCPUs (Intel Xeon).", "BoltzTraP2, band interpolation and search for valleys (6 atoms, 14 bands, 453 irreducible k-points): 29 s on 4 vCPUs (Intel Xeon).", "Together these used 1.8 vCPU-hours."]}}